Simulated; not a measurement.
{"formula": "Cs2CO3", "space_group": "P2_1/c", "property": "relaxed structure and ground state", "method": {"name": "AM05", "program": "VASP 6.6.1", "in_general": "The crystal is relaxed with density functional theory in VASP, a plane-wave PAW code, using AM05, a GGA functional, with spin. DFT starts from a learned potential's guess (PET-MAD or PET-OMat) where that lies near the starting structure, and from the starting structure too where the guess goes far. A few collinear magnetic orders are tried wherever a moment survives, and the relaxation keeps the starting symmetry unless such an order lowers it. All this is at 0 K, for perfectly ordered crystals, without zero-point energy, spin–orbit coupling, a Hubbard U or long-range dispersion forces. VASP gives the energies, forces and stresses, and our own optimiser moves the atoms and the cell, with the stress corrected for the finite cutoff."}, "values": {"volume_Å3_per_atom": 22.11, "density_g_per_cm3": 4.08, "band_gap_eV": 3.3, "least_direct_gap_eV": 3.3, "magnetic_order": "none"}, "structure": {"cell": {"a": 6.192, "b": 10.473, "c": 8.199, "beta": 93.61}, "sites": [["Cs", "4e", 0.2458, 0.2154, 0.4842], ["Cs", "4e", 0.2557, 0.583, 0.3325], ["C", "4e", 0.2477, 0.5839, 0.7307], ["O", "4e", 0.0715, 0.6389, 0.7717], ["O", "4e", 0.2459, 0.0366, 0.1921], ["O", "4e", 0.4256, 0.6491, 0.7245]], "relaxed_in": "AM05", "starting_structure": "a calculated one from the Materials Project", "before_relaxation": {"space_group": "P2_1/c", "cell": {"a": 6.166, "b": 10.399, "c": 7.989, "beta": 97.02}, "sites": [["Cs", "4e", 0.2385, 0.2163, 0.4773], ["Cs", "4e", 0.2582, 0.5834, 0.3183], ["C", "4e", 0.2542, 0.5803, 0.7367], ["O", "4e", 0.0982, 0.6262, 0.8141], ["O", "4e", 0.2415, 0.0364, 0.1774], ["O", "4e", 0.4234, 0.6504, 0.7154]]}}, "notes_on_the_results": {"notes": ["Relaxed Cs₂CO₃: space group P2_1/c, 24 atoms in the primitive cell, 22.11 Å³ per atom, 4.08 g/cm³", "Neighbours: Cs1 has 6 O at 3.00 to 3.17 Å [CsO₆ octahedron, angles 78 to 116°]. Cs2 has 8 O at 3.14 to 3.39 Å and 1 C at 3.27 Å [3 more C at 3.58 to 3.60 Å]. C has 3 O at 1.30 Å and 1 Cs at 3.27 Å. O1 has 1 C at 1.30 Å and 4 Cs (1 at 3.00, 1 at 3.16 and 2 at 3.17 Å). O2 has 1 C at 1.30 Å and 5 Cs at 3.04 to 3.21 Å. O3 has 1 C at 1.30 Å and 5 Cs at 3.09 to 3.39 Å. The shortest Cs–Cs distance is 3.96 Å.", "DFT ends in this structure both from the starting structure and from a learned potential's guess.", "Elemental C couldn't be calculated in AM05, so there is no formation energy.", "Elemental O couldn't be calculated in AM05, so there is no formation energy.", "Magnetism: no moments survive from a start with parallel spins.", "Band gap (AM05): 3.30 eV, direct, at Γ."]}, "run_times": {"this_calculation": ["The learned potential PET-MAD, first guess at the structure, which DFT may not use (24 atoms): 13 s on 4 vCPUs (Intel Xeon).", "VASP, AM05 single point, 3 runs (24 atoms): from 86 s (12 k-points, spin-polarised, light settings) to 2.7 min (40 k-points) on 32 vCPUs (AMD EPYC), summing to 5.6 min.", "The learned potential PET-OMat, finite-difference Hessian to precondition DFT's relaxation, 2 runs (24 atoms): 9 s each on 4 vCPUs (Intel Xeon).", "VASP, AM05 relaxation, 2 runs (24 atoms): 3.2 min (12 k-points, 6 steps) and 10 min (8 k-points, 11 steps) on 32 vCPUs.", "VASP, AM05 single point with band energies (24 atoms, 24 k-points, bands at 45 k-points): 2.5 min on 32 vCPUs (AMD EPYC).", "Together these used 12 vCPU-hours."]}}